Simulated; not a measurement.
{"formula": "BaNiAtO6", "space_group": "C2", "property": "magnetic ground state among collinear orders", "method": {"name": "r²SCAN+U (U = 2.4 eV on Ni)", "program": "dft", "known_error": "On oxides and halides with a U in our tests, it told rightly whether a magnet has a net moment or is an antiferromagnet in 158 of 184, missed measured ordered moments by 0.3 μB on average, and gave an order to 10 of 11 that really have none."}, "notes": ["The moments are spins alone, and a site's is that within a sphere whose radius is about 0.4 of its atom's shortest bond.", "A label such as O1 counts that element's sites, in the structure's order.", "The values with spin–orbit coupling rest on a further run, with no atom moved and the spins started along c. All the others leave it out.", "Nearly all the compounds of At from which the hull is built are copies of like elements' compounds, so a missing competing phase is likelier than usual.", "Spin–orbit coupling, left out unless a result names it, is strong in At. In our r²SCAN tests it raised four astatides' formation energies by 0.2 eV per At atom, lowered KAtF₄'s by as much, and narrowed the astatides' gaps by up to 0.9 eV.", "In our tests on oxides, the gap in r²SCAN with a U missed measured ones by 0.5 eV on average, and was about as often too wide as too narrow."], "caution": "Some of these results are doubtful; see the notes after them.", "structure": {"cell": {"a": 5.336, "b": 8.905, "c": 5.854, "beta": 91.77}, "sites": [["Ba", "2a", 0, 0, 0], ["Ni", "2b", 0, 0.6757, 0.5], ["At", "2b", 0, 0.3395, 0.5], ["O", "4c", 0.1208, 0.5192, 0.6863], ["O", "4c", 0.1856, 0.8198, 0.6807], ["O", "4c", 0.1871, 0.2045, 0.7093]], "relaxed_in": "r²SCAN+U (U = 2.4 eV on Ni)", "starting_structure": "a guess, made by putting other elements into another crystal's structure, with its cell estimated from like compounds, by learned potentials and a fit to DFT's volumes"}, "values": {"magnetic_order": "ferromagnetic", "kind_of_order_is_decided_in_this_method": false, "net_moment_μB_per_formula_unit": 1.0, "magnetisation_T": 0.084, "site_moments_μB": {"Ni": 0.99, "O1": -0.06, "O3": 0.06}, "with_spin_orbit": {"sizes_of_spin_moments_μB": {"Ni": 0.99}, "net_spin_moment_μB_per_formula_unit": 1.0}, "without_it_on_the_same_k_points": {"sizes_of_spin_moments_μB": {"Ni": 0.99}, "net_spin_moment_μB_per_formula_unit": 1.0}, "list_of_orders": [{"order": "parallel spins", "energy_meV_per_magnetic_atom": 0}, {"order": "spins opposed in none of the Ni–Ni pairs at 5.19 Å and all at 5.85 Å", "energy_meV_per_magnetic_atom": 0.2}, {"order": "spins opposed in half of the Ni–Ni pairs at 5.19 Å and all at 5.85 Å", "energy_meV_per_magnetic_atom": 2.1}, {"order": "spins opposed in half of the Ni–Ni pairs at 5.19 Å and none at 5.85 Å", "energy_meV_per_magnetic_atom": 2.2}, {"order": "spins opposed in all of the Ni–Ni pairs at 5.19 Å and half at 5.85 Å", "energy_meV_per_magnetic_atom": 3.0}]}, "ground_state": {"method": "r²SCAN+U", "program": "dft", "energy_above_hull_meV_per_atom": 62}, "notes_on_the_results": {"notes": ["By their coarse meshes of k-points, the list's energies can be several meV off.", "The crystal's relaxation began in space group P312 with 9 atoms in the primitive cell, and didn't keep that symmetry.", "The magnetic order is undecided, since the lowest states are too close to rank with confidence. One of them has opposed spins and no net moment, and the values are for another.", "This is the lowest state found from eight collinear starts. The list's distances and energies, per Ni, are from rougher runs with fewer k-points, on the structure relaxed from parallel spins. With the full k-points, and relaxed only where that promised a gain, the best other state lies 0.2 meV per Ni higher. The gap depends on the order: in r²SCAN+U and on the same k-points, another state, with opposed spins and no net moment, has a gap that is 0.08 eV wider. In the rougher runs, an opposed order at +2.1 meV per Ni has a gap in r²SCAN+U that is 0.23 eV wider than parallel spins'. The list leaves out further states, from +3.0 up.", "The electrons with a U may settle in several states, and this is the lowest that a search found in this cell."]}}